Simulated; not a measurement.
{"formula": "CuMn(PO4)2", "space_group": "P2_1/m", "property": "magnetic moments under pressure", "method": {"name": "r²SCAN+U (U = 1.7 eV on Mn), from cells of slightly less and more volume with the shape and atoms relaxed, at 0 K", "program": "dft", "known_error": "In our tests of r²SCAN on three strongly magnetic metals, the net moment's fall with pressure was within 12% of the measured one in two of them, but three times too small in YFe₂, and in 29 crystals whose d ln m/d ln V was 1 or more, another meta-GGA found no magnetic order in half, and typically differed by a factor of two in the rest."}, "notes": ["The remaining notes are on the crystal's structure and ground state.", "r²SCAN binds monovalent Cu in oxides too weakly against divalent Cu and the metal, by about 0.1 eV for each Cu atom in our test against measurement. So it makes Cu₂O unstable against CuO and Cu, though the real one is stable.", "r²SCAN+U can choose the wrong magnetic order, or give one to a crystal that really has none."], "caution": "The crystal's structure or ground state is in some doubt; see the notes after the results.", "values": {"log_moment_slope_with_log_volume": -0.49, "hydrostatic_bulk_modulus_GPa": 22.8}, "structure": {"cell": {"a": 4.964, "b": 5.946, "c": 9.892, "beta": 93.66}, "sites": [["Cu", "2e", 0.1397, 0.25, 0.1922], ["Mn", "2e", 0.4255, 0.25, 0.7024], ["P", "2e", 0.5922, 0.25, 0.3975], ["P", "2e", 0.9457, 0.25, 0.8899], ["O", "2e", 0.2443, 0.25, 0.866], ["O", "2e", 0.2831, 0.25, 0.3657], ["O", "2e", 0.635, 0.25, 0.5521], ["O", "2e", 0.9068, 0.25, 0.0423], ["O", "4f", 0.219, 0.5547, 0.1802], ["O", "4f", 0.2757, 0.544, 0.6643]], "relaxed_in": "r²SCAN+U (U = 1.7 eV on Mn)", "starting_structure": "a calculated one from the Materials Project"}, "ground_state": {"method": "r²SCAN+U", "program": "dft", "energy_above_hull_meV_per_atom": 52, "magnetic_order": "ferromagnetic", "kind_of_order_is_decided_in_this_method": false}, "notes_on_the_results": {"notes": ["With 2% less and more volume (steps of 0.02 in ln V), and the shape and atoms relaxed, in the same magnetic order, the pressure changes by +0.48 and −0.43 GPa, which is a bulk modulus of 22.8 GPa. Each 1% of volume changes a by 0.59%, b by 0.17% and c by 0.25%, and the angles too.", "The integral of the spin density's size, which is 0.36 μB per atom, changes by +0.92% when squeezed and by −1.03% when stretched, so d ln m/d ln V is −0.49. The net moment doesn't change.", "The remaining notes are on the crystal's structure and ground state.", "The magnetic order is undecided, since the lowest states are too close to rank with confidence.", "The gap depends on the order: in r²SCAN+U and on the same k-points, another state, with opposed spins and no net moment, has a gap of 0.26 eV.", "The crystal comes out as a metal with its U, which suits insulators: a U favours moments, and an order of charges or orbitals that would open a gap can be missed."]}, "run_times": {"this_property": ["r²SCAN+U relaxation in a fixed cell, 9 runs (24 atoms, 336 k-points, spin-polarised): from 59 s (4 steps) to 3.0 min (6 steps) on 16 vCPUs (AMD EPYC), summing to 18 min."]}}